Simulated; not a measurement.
{"formula": "C7H14N2O4", "space_group": "P-1", "property": "point defect", "of": {"defect": "O vacancy", "site": ["O", "2i", 0.3681, 0.5323, 0.3082]}, "method": {"name": "r²SCAN+rVV10 supercell at one k-point, searched from several starting structures in PBEsol, corrected for its size, and set against HSE06's band edges", "program": "VASP 6.6.1, with our DFT code for the band edges and the permittivity, and pydefect 0.10.1 for the correction", "known_error": "Seven anion vacancies' levels were 0.6 eV from measured ones on average; formation energies were 0.5 eV off for Schottky and Frenkel pairs, nearly all in halides, and a like calculation of neutral oxygen vacancies was 0.8 eV off."}, "notes": ["Charges from +2 to −2 were calculated, in a supercell of 108 atoms whose images lie 9.1 Å apart. There, at one mean-value k-point, away from Γ, VASP relaxed 17 defect structures with PBEsol, and then, with r²SCAN+rVV10, the best at each charge that the defect held. A relaxation stops, often at its first step in the second functional, once it is predicted to gain under 4 meV more in the first or 8 meV in the second, and that gain is counted. One that runs out of steps may have up to 50 meV left. The size correction (after Kumagai and Oba) uses a static permittivity of 3.4 to 4.1 by axis. Of three sites it is on the one that is lowest at a charge of 0, by 0.32 and 1.51 eV in PBEsol. Its other charges were started only there, and on another site its levels may differ. Of the four sites that O has, only three were calculated.", "Only the nearest neighbours are listed, so longer bonds may be left out.", "The remaining notes are on the crystal's structure and ground state.", "In a crystal of molecules, the gap in r²SCAN+rVV10 was typically 35 to 45% narrower than by G₀W₀ in our tests."], "caution": "Some of these results are doubtful; see the notes after them.", "structure": {"cell": {"a": 7.296, "b": 8.163, "c": 8.73, "alpha": 114.78, "beta": 105.09, "gamma": 94.34}, "sites": [["C", "2i", 0.0194, 0.2191, 0.3693], ["C", "2i", 0.0244, 0.7358, 0.3763], ["C", "2i", 0.168, 0.3558, 0.5041], ["C", "2i", 0.2569, 0.5164, 0.8401], ["C", "2i", 0.2785, 0.9764, 0.6462], ["C", "2i", 0.3651, 0.9516, 0.1885], ["C", "2i", 0.445, 0.9065, 0.7283], ["H", "2i", 0.0123, 0.8444, 0.7731], ["H", "2i", -0.0129, 0.1834, 0.9736], ["H", "2i", 0.0869, 0.7498, 0.2817], ["H", "2i", 0.1889, 0.1438, 0.0283], ["H", "2i", 0.2081, 0.6462, 0.8744], ["H", "2i", 0.2419, 0.4636, 0.9327], ["H", "2i", 0.2506, 0.0957, 0.7493], ["H", "2i", 0.2914, 0.4354, 0.5019], ["H", "2i", 0.2686, 0.4353, 0.2022], ["H", "2i", 0.3122, 0.014, 0.5493], ["H", "2i", 0.3724, 0.6403, 0.2871], ["H", "2i", 0.4067, 0.5362, 0.8415], ["H", "2i", 0.4152, 0.8735, 0.8296], ["H", "2i", 0.4642, 0.78, 0.6253], ["O", "2i", 0.1249, 0.2353, 0.0017], ["O", "2i", 0.2347, 0.958, 0.0638], ["O", "2i", 0.3452, 0.8377, 0.2471], ["O", "2i", 0.3681, 0.5323, 0.3082], ["N", "2i", 0.0981, 0.8359, 0.5528], ["N", "2i", 0.1375, 0.3806, 0.6609]], "relaxed_in": "r²SCAN+rVV10", "starting_structure": "a measured one from the Crystallography Open Database"}, "values": {"stable_charges": null, "transition_levels": null, "formation_energy_with_fermi_level_at_valence_band_top_eV": null, "formation_energy_with_fermi_level_in_mid_gap_eV": null}, "ground_state": {"method": "r²SCAN+rVV10", "program": "our DFT code", "energy_above_hull_meV_per_atom": 138, "magnetic_order": "none"}, "notes_on_the_results": {"notes": ["The band edges are HSE06's, by our DFT code, 6.0 eV apart. Aligned by the mean electrostatic potential, HSE06's valence-band top lies 0.71 eV below r²SCAN+rVV10's, and its conduction-band bottom 0.47 eV above r²SCAN+rVV10's, whose gap is 4.81 eV with the supercell's settings. Unless it is said below, a deep level stays put while those edges move, so its depth changes by that edge's shift.", "The defect's levels aren't settled, since at a charge of +2 the whole cell rearranged.", "The study goes on without counting those runs of the defect, so none of the numbers below is settled. As the Fermi level rises through the gap, the defect's charge goes from +2 to 0. (+2/0) lies 2.09 eV above the valence-band top and 3.90 eV below the conduction-band bottom. It takes more than one electron at once (negative U), and there the charge +1 lies 0.11 eV higher.", "At a charge of 0, its 2 nearest H (at first 0.98 Å away) move by 0.5 to 0.7 Å inwards, and two H have formed a bond of 0.75 Å. At a charge of +2, one H atom nearby moves 1.5 Å away from the site, and then has 1 O at 0.98 Å, while one other H atom moves 1.1 Å away from the site, and 6 atoms have between them formed 3 H–O bonds of 0.97 to 1.20 Å.", "Formation energy, not settled: 0.83 eV with the Fermi level in mid-gap (−3.35 eV at the valence-band top and 0.83 eV at the conduction-band bottom), with a chemical potential, counted from the element at 0 K, of −2.56 eV for O, in equilibrium with elemental C, solid H₂O from the Materials Project, solid NH₃·H₂O and solid CH₄ from the Materials Project. By these energies the crystal can't form from H₂, N₂ and O₂ at 1000 K and 1 bar (−0.71 eV for H, −1.03 eV for N and −1.10 eV for O), so, of the growths that its competing phases allow, the one that needs the least of those gases is taken, whether or not it is the best. Where the energy is below zero, the defect would form until it had moved the Fermi level. These energies put the crystal 138 meV per atom above its competing phases of other formulas, so it is taken as level with them, which narrows the chemical potentials' range or fixes them.", "At a charge of +2 the defect can capture an electron from the conduction-band bottom, which frees 3.78 eV. Its luminescence isn't settled, since its levels aren't, so these numbers are only for information. The atoms then rearrange, by 4.4 amu^½ Å in mass-weighted distance, and give 2.11 eV to phonons, so the emission peaks at 1.67 eV. Of that relaxation, 0.30 eV is the correction for the cell's size, mostly for the ions' polarisation beyond it. The motion and its forces are only those within the cell. An atom moves by 1.5 Å or more, so that distance is too long if a like site lies nearer. By the forces that set off that motion, the phonons' mean energy is 50 meV, and so the Huang–Rhys factor is 43. That makes the band 0.76 eV wide at half its height in the cold, and 0.88 eV at 300 K. The two states' parabolas cross 0.33 eV up, which is the classical barrier to capture without light. Any error in HSE06's gap passes into these energies. This capture is at the level (+2/+1), 2.20 eV above the valence-band top and 3.78 eV below the conduction-band bottom. That isn't among the levels above, since the state at a charge of +1 misses being stable by 0.11 eV where it comes nearest. In that state, with one unpaired electron and 67% of the atoms' spin on two N and one C, one H atom nearby moves 1.8 Å, and then has 1 C at 1.11 Å, while 2 other H atoms move 0.9 to 1.0 Å away from the site, and 6 atoms have between them formed 2 H–O bonds of 0.97 to 1.04 Å and 1 C–H bond of 1.11 Å.", "At a charge of +2 at least one starting structure didn't settle, or rearranged the whole cell, and is left out.", "The remaining notes are on the crystal's structure and ground state.", "Its volume ends 6% smaller than in the measured structure from which it began. The calculation leaves out thermal and zero-point expansion."]}, "run_times": {"this_property": ["Our DFT code, r²SCAN single point, 2 runs (54 atoms): 8 s (36 k-points) and 15 s (96 k-points) on 16 vCPUs (AMD EPYC).", "Our DFT code, r²SCAN single point with band energies, 3 runs (54 atoms): from 6 s (48 k-points, bands at 4 k-points) to 36 s (36 k-points, bands at 45 k-points) on 16 vCPUs, summing to 63 s.", "Our DFT code, HSE06 single point with band energies (54 atoms, 12 k-points, bands at 2 k-points): 1.9 min on 16 vCPUs (AMD EPYC).", "Our DFT code, r²SCAN DFPT Γ-point phonons, permittivity and Born charges with their ground state (54 atoms, 36 k-points, further k-points of its own for the field's response): 83 s on 16 vCPUs (AMD EPYC).", "pydefect, finite-size charge corrections, 17 runs: 2 to 4 s each on 4 vCPUs, summing to 44 s.", "Its runs, timed or not, include those on the perfect crystal, and any on an element, but not those behind its hull of competing phases."]}}